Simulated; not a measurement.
{"formula": "YAg8In3", "space_group": "P3m1", "property": "electric field gradients and quadrupole couplings", "method": {"name": "r²SCAN", "program": "dft", "known_error": "In our tests on 74 crystals, 83 quadrupole couplings of various elements lay typically 10% from the measured ones, and within 25% four times in five, though small ones can be far off."}, "notes": ["The gradients are for atoms at rest. Vzz is the tensor's principal value of largest size. A coupling is the size of eQVzz/h, for the isotope's tabulated quadrupole moment Q (Stone, IAEA, INDC(NDS)-0833, 2021). A site's number counts its element's sites in the structure's order.", "Spin–orbit coupling is left out, which can move the gradients at and beside In. In our tests it moved some heavy elements' by next to nothing, and Bi's in Bi₂Se₃ by over half."], "caution": "Some of these results are doubtful; see the notes after them.", "structure": {"cell": {"a": 5.561, "c": 8.972}, "sites": [["Y", "1a", 0, 0, 0], ["Ag", "1b", "1/3", "2/3", 0.0717], ["Ag", "1b", "1/3", "2/3", 0.5689], ["Ag", "3d", 0.1631, 0.8369, 0.3213], ["Ag", "3d", 0.5028, 0.4972, 0.8175], ["In", "1a", 0, 0, 0.6276], ["In", "1c", "2/3", "1/3", 0.1289], ["In", "1c", "2/3", "1/3", 0.509]], "relaxed_in": "r²SCAN", "starting_structure": "a calculated one from the Alexandria database"}, "values": {"sites": {"Y": {"Vzz_1e21_V_per_m2": -1.76, "asymmetry": 0.0}, "Ag1": {"Vzz_1e21_V_per_m2": -7.57, "asymmetry": 0.0}, "Ag2": {"Vzz_1e21_V_per_m2": -6.68, "asymmetry": 0.0}, "Ag3": {"Vzz_1e21_V_per_m2": -8.49, "asymmetry": 0.26}, "Ag4": {"Vzz_1e21_V_per_m2": -6.93, "asymmetry": 0.12}, "In1": {"Vzz_1e21_V_per_m2": -6.67, "asymmetry": 0.0, "Vzz_axis": "along c (towards a neighbouring Y)", "isotope": "115In", "quadrupole_coupling_size_MHz": 125, "highest_NQR_line_MHz": 20.8}, "In2": {"Vzz_1e21_V_per_m2": 7.41, "asymmetry": 0.0, "Vzz_axis": "along c (towards a neighbouring In)", "isotope": "115In", "quadrupole_coupling_size_MHz": 138, "highest_NQR_line_MHz": 23.1}, "In3": {"Vzz_1e21_V_per_m2": -1.2, "asymmetry": 0.0, "Vzz_axis": "along c (towards a neighbouring In)", "isotope": "115In", "quadrupole_coupling_size_MHz": 22.3, "highest_NQR_line_MHz": 3.72}}}, "ground_state": {"method": "r²SCAN", "program": "dft", "energy_above_hull_meV_per_atom": 81, "magnetic_order": "none"}, "notes_on_the_results": {"notes": ["At In3, a coarser mesh of k-points changes the gradient by 5%.", "By Löwdin's projections, In1's p orbital along the axis of Vzz holds 0.94 electrons, and the two across it 0.78 each on average; In2's p orbital along the axis of Vzz holds 0.78 electrons, and the two across it 0.95 each on average; In3's p orbital along the axis of Vzz holds 0.73 electrons, and the two across it 0.70 each on average. These counts move charge from anions to cations, so they compare only between sites with like neighbours, and to about 0.03 electron. In our tests an imbalance of under 0.2 electron followed the gradient poorly.", "At Y, Ag1, Ag2, Ag3 and Ag4, a coarser mesh of k-points may change the gradient by up to a quarter, or by 0.04 × 10²¹ V/m² where it is small."]}, "run_times": {"this_property": ["r²SCAN single point with electric field gradients (12 atoms, 972 k-points): 41 s on 16 vCPUs (Intel Xeon).", "r²SCAN single point with electric field gradients (12 atoms, 450 k-points): 97 s on 4 vCPUs (Intel Xeon).", "r²SCAN single point (12 atoms, 450 k-points): 99 s on 4 vCPUs (Intel Xeon).", "Together these used 24 vCPU-minutes."]}}